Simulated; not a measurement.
{"formula": "Hf3ZrO8", "space_group": "I-42m", "property": "lattice thermal conductivity", "of": {"temperature_K": 300}, "method": {"name": "the phonons' Boltzmann equation with three-phonon, four-phonon and isotope scattering, and wave-like tunnelling between branches, on forces from r²SCAN", "program": "The DFT code, phono3py 4.13 and FourPhonon 1.3, with our own scripts for the force constants", "known_error": "In our test of r²SCAN near 300 K on 7 crystals with such strongly damped phonons, it was typically a factor of 1.4 from the measured value, and mostly too low."}, "notes": ["The conductivity is the ordered model's. Scattering by disorder is left out, so the disordered alloy's may be several times lower, above all where it mixes unlike masses.", "The conductivity is a mean over directions, for the perfect lattice as it is at 0 K, whether or not that survives to this temperature.", "The force constants were fitted to the forces in 118 randomly displaced supercells, with Born charges found by perturbation theory with r²SCAN.", "The strongest bonds set the cubic forces' share, which says little of a loosely held atom.", "The carriers' medians are weighted by the heat that each mode carries, and that of the free path needn't be the product of the other two. These medians follow whichever modes still carry the heat, so more scattering can raise them.", "Branches are counted from the lowest at each wavevector.", "The phonons' mesh has 810 wavevectors, and a listed mode's share of the heat is that of all its equivalent wavevectors together. The modes nearest Γ also stand for the longer waves that the mesh misses, so their shares, and those of the lowest frequencies, depend on the mesh. The four-phonon rates are sampled at random, so the lifetime and share of a mode that is scattered mostly that way can be far off.", "Tunnelling between branches is in the conductivity, and is left out of the shares of the heat and of the medians. Tunnelling isn't calculated again for any figure in grains, with one isotope or without four-phonon scattering.", "The grains' walls are taken to scatter every phonon.", "Wavevectors q are in the reciprocal axes of the conventional cell.", "The values leave out spin–orbit coupling.", "The remaining notes are on the crystal's structure and ground state.", "The gap in r²SCAN is typically 20 to 30% too narrow, by our tests."], "caution": "Some of these results are doubtful; see the notes after them.", "values": {"conductivity_W_per_m_K": 3.2, "conductivity_by_axis_W_per_m_K": {"a": 3.3, "b": 3.3, "c": 2.9}, "isotopically_pure_conductivity_W_per_m_K": 3.2, "conductivity_in_100_nm_grains_W_per_m_K": 3.1, "lattice_thermal_diffusivity_mm2_per_s": 1.1, "isochoric_heat_capacity_MJ_per_m3_K": 2.82, "heat_carriers": {"median_free_path_nm": 1.3, "median_speed_km_per_s": 3.5, "median_lifetime_ps": 0.31, "percent_of_heat_capacity_that_carries_half_the_heat": 15}, "frequency_below_which_heat_is_carried_cm-1": {"50%": 187, "90%": 506}, "percent_of_heat_by_frequency_cm-1": {"0 to 100": 36, "100 to 200": 15, "200 to 300": 13, "300 to 400": 15, "400 to 500": 10, "500 to 600": 8, "over 600": 3}, "percent_of_heat_by_branch": {"1": 9, "2": 16, "3": 8, "4": 3, "5": 3, "6": 3, "7 to 36": 59}, "modes_that_carry_the_most_heat": [{"branch": 2, "at": "q = (1/9, 0, 1/5)", "equivalent_wavevectors": 8, "frequency_cm-1": 36, "speed_km_per_s": 4.4, "lifetime_ps": 7.4, "percent_of_heat": 2.9}, {"branch": 2, "at": "q = (1/9, 1/9, 1/5)", "equivalent_wavevectors": 8, "frequency_cm-1": 39, "speed_km_per_s": 4.5, "lifetime_ps": 5.0, "percent_of_heat": 1.9}, {"branch": 3, "at": "q = (1/9, 0, 1/5)", "equivalent_wavevectors": 8, "frequency_cm-1": 52, "speed_km_per_s": 6.0, "lifetime_ps": 2.1, "percent_of_heat": 1.6}, {"branch": 3, "at": "q = (1/9, 0, 0)", "equivalent_wavevectors": 4, "frequency_cm-1": 52, "speed_km_per_s": 6.8, "lifetime_ps": 2.5, "percent_of_heat": 1.5}, {"branch": 1, "at": "q = (2/9, 1/9, 1/5)", "equivalent_wavevectors": 16, "frequency_cm-1": 48, "speed_km_per_s": 4.0, "lifetime_ps": 2.8, "percent_of_heat": 1.4}, {"branch": 3, "at": "q = (0, 0, 1/5)", "equivalent_wavevectors": 2, "frequency_cm-1": 36, "speed_km_per_s": 5.7, "lifetime_ps": 7.6, "percent_of_heat": 1.2}, {"branch": 2, "at": "q = (2/9, 0, 1/5)", "equivalent_wavevectors": 8, "frequency_cm-1": 45, "speed_km_per_s": 4.2, "lifetime_ps": 2.9, "percent_of_heat": 0.8}, {"branch": 2, "at": "q = (1/9, 0, 2/5)", "equivalent_wavevectors": 8, "frequency_cm-1": 45, "speed_km_per_s": 4.2, "lifetime_ps": 2.3, "percent_of_heat": 0.7}], "heat_capacity_weighted_anharmonic_linewidth_percent_of_frequency": 7.3, "cubic_forces_at_classical_thermal_displacements_percent_of_harmonic": 12, "four_phonon_percent_of_heat_carrying_phonons_scattering": 16, "tunnelling_percent_of_conductivity": 26}, "structure": {"cell": {"a": 5.067, "c": 10.419}, "sites": [["Hf", "2a", 0, 0, 0], ["Hf", "4d", 0, 0.5, 0.25], ["Zr", "2b", 0, 0, 0.5], ["O", "8i", 0.2487, 0.2487, 0.0985], ["O", "8i", 0.2498, 0.2498, 0.3478]], "relaxed_in": "r²SCAN", "starting_structure": "an ordered model of a disordered alloy, made by putting other elements into a structure from the Materials Project or the Crystallography Open Database and relaxing it with the learned potential PET-OMat"}, "ground_state": {"method": "r²SCAN", "program": "dft", "energy_above_hull_meV_per_atom": 43, "magnetic_order": "none"}, "notes_on_the_results": {"notes": ["The conductivity would be 18% higher without four-phonon scattering, and 4% lower in the relaxation-time approximation.", "Our own correction for the longest sound waves, which phono3py's mesh samples poorly, gives 3% of the conductivity.", "At 300 K its phonons are strongly damped. Heat then also shifts their frequencies, which is left out, and can change the value by a third or more.", "A separate calculation of its harmonic spectrum, by frozen waves, found no imaginary mode at its own wavevectors."]}, "run_times": {"this_property": ["Drawing of randomly displaced supercells: 2 s on 4 vCPUs (AMD EPYC).", "r²SCAN single point, 38 runs: from 9 s (60 atoms, 2×2×2 k-mesh) to 20 s (60 atoms, 12 k-points) on 16 vCPUs (AMD EPYC), summing to 8.5 min.", "r²SCAN single point, 84 runs: from 11 s (36 atoms, 6 k-points) to 35 s (60 atoms, 6 k-points) on 4 vCPUs (AMD EPYC), summing to 33 min.", "r²SCAN DFPT permittivity and Born charges with their ground state (12 atoms, 75 k-points, 75-point k-mesh for the density and further k-points of its own for the field's response): 15 s on 4 vCPUs (AMD EPYC).", "phono3py and FourPhonon, phonon Boltzmann transport with three-phonon scattering and randomly sampled four-phonon processes, after a fit of force constants to given forces (12 atoms, 810 three-phonon q-points): 3.9 min on 16 vCPUs (Intel Xeon).", "Together these used 5.5 vCPU-hours."]}}